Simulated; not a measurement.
{"formula": "Fr2PoCl6", "space_group": "Fm-3m", "property": "refractive index and optical absorption", "method": {"name": "r²SCAN with spin–orbit coupling, by independent particles, with the shift that would give HSE06's gap without the coupling, and without excitons, local fields or phonons", "program": "dft", "known_error": "In our tests it missed 15 measured gaps of compounds of Tl, Pb or Bi by 0.4 eV on average, mostly too low, and eight refractive indices were 4% too high."}, "notes": ["Each transition is smeared by 0.1 eV, which limits how well an onset is placed.", "The remaining notes are on the crystal's structure and ground state.", "Nearly all the compounds of Fr and Po from which the hull is built are copies of like elements' compounds, so a missing competing phase is likelier than usual.", "Without spin–orbit coupling, the gap in r²SCAN+rVV10 of a compound of Pb, Bi or Po can be far wider than the real one, as it is in PbTe and Bi₂Te₃.", "With spin–orbit coupling a gap in r²SCAN+rVV10 is usually too narrow, so it needn't be nearer the real one than the gap without."], "structure": {"cell": {"a": 10.579}, "sites": [["Fr", "8c", 0.25, 0.25, 0.25], ["Po", "4a", 0, 0, 0], ["Cl", "24e", 0.2469, 0, 0]], "relaxed_in": "r²SCAN+rVV10", "starting_structure": "a guess, made by putting other elements into another crystal's structure, with its cell estimated from like compounds, by learned potentials and a fit to DFT's volumes"}, "values": {"refractive_index_at_long_wavelengths": 1.98, "electronic_permittivity": 3.92, "refractive_index_at_589_nm": 2.09, "abbe_number": 9.4, "onset_of_direct_absorption_at_1_per_μm_eV": 3.33, "onset_above_band_gap_eV": 0.31, "onset_of_direct_absorption_at_10_per_μm_eV": 3.33, "direct_absorption_at_589_nm_per_μm": 0, "efficiency_of_an_ideal_solar_cell_0.5_μm_thick_by_direct_absorption_percent": 1.9}, "ground_state": {"method": "r²SCAN+rVV10", "program": "dft", "energy_above_hull_meV_per_atom": 0, "magnetic_order": "none"}, "notes_on_the_results": {"notes": ["Every transition is moved up by 0.52 eV, which without the coupling would make the least direct gap 4.30 eV, as in HSE06. The coupling narrows r²SCAN's least direct gap by 0.97 eV, to 2.81 eV, which the shift makes 3.33 eV. It narrows r²SCAN's band gap by 1.08 eV, and the same change turns the 4.09 eV in HSE06 into 3.01 eV.", "Up to 10 eV, the mean ε₂, smoothed by 0.1 eV, has peaks of 1.4 at 4.0 eV, 3.7 at 4.8 eV, 3.4 at 5.4 eV and 3.7 at 6.8 eV.", "Sunlight (AM1.5G) offers 1.8 mA/cm² above the band gap of 3.01 eV, of which a film 500 nm thick on a mirror, with no reflection at its front, absorbs 0.8 by direct transitions. With only the radiative loss of a perfect absorber with that gap, a film's efficiency would be 1.9%. With so indirect a gap a real film also absorbs with a phonon's help, as silicon does, and could be far more efficient.", "Without the coupling, by the same functional and shift, absorption would reach 1 per μm at 4.30 eV, which is 0.21 eV above its band gap of 4.09 eV; the index at 589 nm would be 2.00; the Abbe number would be 18.9; a film's efficiency would be 0.0%."]}, "run_times": {"this_property": ["r²SCAN single point, 2 runs (9 atoms): 7 s (3×3×3 k-mesh) and 12 s (5×5×5 k-mesh) on 4 vCPUs (Intel Xeon).", "r²SCAN single point with band energies, 2 runs (9 atoms, 3×3×3 k-mesh): 12 s (bands at 13 k-points) and 15 s (bands at 22 k-points) on 4 vCPUs (Intel Xeon).", "HSE06 single point with band energies (9 atoms, 16 k-points, bands at 2 k-points): 28 s on 16 vCPUs (Intel Xeon).", "r²SCAN+SOC single point with band energies (9 atoms, 3×3×3 k-mesh, with a search for the band edges over many further k-points): 93 s on 16 vCPUs (Intel Xeon).", "r²SCAN+SOC single point with independent-particle optics (9 atoms, 4×4×4 k-mesh, 24×24×24 k-mesh for the optics, 104 empty bands): 33 min on 32 vCPUs (Intel Xeon).", "r²SCAN single point with independent-particle optics (9 atoms, 4×4×4 k-mesh, 24×24×24 k-mesh for the optics, 52 empty bands): 3.8 min on 16 vCPUs (Intel Xeon).", "r²SCAN single point with independent-particle optics (9 atoms, 4×4×4 k-mesh, 52 empty bands, k·p interpolation between the k-points): 85 s on 4 vCPUs (Intel Xeon).", "Together these used 19 vCPU-hours."]}}